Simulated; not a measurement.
{"series": "Responses to fields and strains: GaN with 16 X on cation sites, in a cell of 48 formula units, as a film at -3% strain", "what_changes": "the element X", "about": "These values are gathered from the members' own records, and the series may have further members that aren't given here. A pair of members is compared in the methods that have both. The methods disagree on it if two put it in opposite orders, each by more than any stated margin, and it's otherwise too close to tell if one is within that margin. Signs are counted likewise. A percentage is null where the mean size is within the margin. Agreement between methods doesn't show that they're right.", "quantities": [{"quantity": "the wurtzite phase's static permittivity along c", "methods_and_checks": ["DFT, for one domain at 0 K, from structures that the learned potential PET-MAD proposed. Each functional has its own relaxations. Against measurements, the static permittivity of stress-free cells in r²SCAN+rVV10 had errors of +0 to +1% (2 values) in GaN."], "members": [{"member": "Sc", "r²SCAN+rVV10": 11.7, "r²SCAN": 11.79, "PBEsol": 12.35, "LDA": 12.0}, {"member": "Y", "r²SCAN+rVV10": 13.32, "r²SCAN": 13.4, "PBEsol": 14.0, "LDA": 13.61}, {"member": "Gd", "r²SCAN+rVV10": 13.64, "r²SCAN": 13.72, "PBEsol": 14.31, "LDA": 13.95}, {"member": "La", "r²SCAN+rVV10": 20.14, "r²SCAN": 20.25, "PBEsol": 20.36, "LDA": 19.68}, {"member": "Lu", "r²SCAN+rVV10": 11.6, "r²SCAN": 11.68, "PBEsol": 12.21, "LDA": 11.85}, {"member": "In", "r²SCAN+rVV10": 11.4, "r²SCAN": 11.52, "PBEsol": 12.26, "LDA": 11.67}], "agreement": {"margin": 0.05, "all methods": {"on_each_member's_sign": {"agree": 6, "disagree": 0}, "on_each_pair's_order": {"agree": 14, "disagree": 0, "too_close_to_tell": 1}}, "r²SCAN against r²SCAN+rVV10": {"on_each_member's_sign": {"agree": 6, "disagree": 0}, "on_each_pair's_order": {"agree": 15, "disagree": 0}, "mean_difference": 0.0933, "mean_absolute_difference_as_percent_of_the_mean_size": 0.7, "mean_absolute_difference_in_changes_between_members_as_percent_of_their_mean_size": 0.6}, "PBEsol against r²SCAN+rVV10": {"on_each_member's_sign": {"agree": 6, "disagree": 0}, "on_each_pair's_order": {"agree": 14, "disagree": 0, "too_close_to_tell": 1}, "mean_difference": 0.615, "mean_absolute_difference_as_percent_of_the_mean_size": 4.5, "mean_absolute_difference_in_changes_between_members_as_percent_of_their_mean_size": 6.7}, "LDA against r²SCAN+rVV10": {"on_each_member's_sign": {"agree": 6, "disagree": 0}, "on_each_pair's_order": {"agree": 15, "disagree": 0}, "mean_difference": 0.16, "mean_absolute_difference_as_percent_of_the_mean_size": 2.3, "mean_absolute_difference_in_changes_between_members_as_percent_of_their_mean_size": 7.8}}}, {"quantity": "the wurtzite phase's e33, in C/m²", "methods_and_checks": ["DFT, for one domain at 0 K, from structures that the learned potential PET-MAD proposed. Each functional has its own relaxations. This quantity wasn't checked against measurements in GaN."], "members": [{"member": "Sc", "r²SCAN+rVV10": 0.81, "r²SCAN": 0.73, "PBEsol": 0.76, "LDA": 0.84}, {"member": "Y", "r²SCAN+rVV10": 1.0, "r²SCAN": 0.94, "PBEsol": 1.0, "LDA": 1.04}, {"member": "Gd", "r²SCAN+rVV10": 0.68, "r²SCAN": 0.63, "PBEsol": 0.7, "LDA": 0.73}, {"member": "La", "r²SCAN+rVV10": -0.52, "r²SCAN": -0.39, "PBEsol": -0.13, "LDA": -0.02}, {"member": "Lu", "r²SCAN+rVV10": 0.89, "r²SCAN": 0.81, "PBEsol": 0.83, "LDA": 0.89}, {"member": "In", "r²SCAN+rVV10": 0.61, "r²SCAN": 0.54, "PBEsol": 0.56, "LDA": 0.63}], "agreement": {"margin": 0.015, "all methods": {"on_each_member's_sign": {"agree": 6, "disagree": 0}, "on_each_pair's_order": {"agree": 15, "disagree": 0}}, "r²SCAN against r²SCAN+rVV10": {"on_each_member's_sign": {"agree": 6, "disagree": 0}, "on_each_pair's_order": {"agree": 15, "disagree": 0}, "mean_difference": -0.035, "mean_absolute_difference_as_percent_of_the_mean_size": 10.4, "mean_absolute_difference_in_changes_between_members_as_percent_of_their_mean_size": 13.4}, "PBEsol against r²SCAN+rVV10": {"on_each_member's_sign": {"agree": 6, "disagree": 0}, "on_each_pair's_order": {"agree": 15, "disagree": 0}, "mean_difference": 0.0417, "mean_absolute_difference_as_percent_of_the_mean_size": 12.6, "mean_absolute_difference_in_changes_between_members_as_percent_of_their_mean_size": 29.3}, "LDA against r²SCAN+rVV10": {"on_each_member's_sign": {"agree": 6, "disagree": 0}, "on_each_pair's_order": {"agree": 15, "disagree": 0}, "mean_difference": 0.107, "mean_absolute_difference_as_percent_of_the_mean_size": 14.2, "mean_absolute_difference_in_changes_between_members_as_percent_of_their_mean_size": 30.3}}}, {"quantity": "the wurtzite phase's d33 with its plane clamped, in pm/V", "methods_and_checks": ["DFT, for one domain at 0 K, from structures that the learned potential PET-MAD proposed. Each functional has its own relaxations. This quantity wasn't checked against measurements in GaN."], "members": [{"member": "Sc", "r²SCAN+rVV10": 2.6, "r²SCAN": 2.36, "PBEsol": 2.56, "LDA": 2.68}, {"member": "Y", "r²SCAN+rVV10": 3.76, "r²SCAN": 3.59, "PBEsol": 3.95, "LDA": 3.87}, {"member": "Gd", "r²SCAN+rVV10": 2.52, "r²SCAN": 2.38, "PBEsol": 2.71, "LDA": 2.64}, {"member": "La", "r²SCAN+rVV10": -2.72, "r²SCAN": -1.97, "PBEsol": -0.6, "LDA": -0.07}, {"member": "Lu", "r²SCAN+rVV10": 3.11, "r²SCAN": 2.86, "PBEsol": 3.06, "LDA": 3.08}, {"member": "In", "r²SCAN+rVV10": 1.57, "r²SCAN": 1.42, "PBEsol": 1.51, "LDA": 1.59}], "agreement": {"margin": 0.05, "all methods": {"on_each_member's_sign": {"agree": 6, "disagree": 0}, "on_each_pair's_order": {"agree": 14, "disagree": 1}}, "r²SCAN against r²SCAN+rVV10": {"on_each_member's_sign": {"agree": 6, "disagree": 0}, "on_each_pair's_order": {"agree": 14, "disagree": 0, "too_close_to_tell": 1}, "mean_difference": -0.0333, "mean_absolute_difference_as_percent_of_the_mean_size": 10.4, "mean_absolute_difference_in_changes_between_members_as_percent_of_their_mean_size": 14.3}, "PBEsol against r²SCAN+rVV10": {"on_each_member's_sign": {"agree": 6, "disagree": 0}, "on_each_pair's_order": {"agree": 14, "disagree": 1}, "mean_difference": 0.392, "mean_absolute_difference_as_percent_of_the_mean_size": 16.3, "mean_absolute_difference_in_changes_between_members_as_percent_of_their_mean_size": 31.9}, "LDA against r²SCAN+rVV10": {"on_each_member's_sign": {"agree": 6, "disagree": 0}, "on_each_pair's_order": {"agree": 14, "disagree": 0, "too_close_to_tell": 1}, "mean_difference": 0.492, "mean_absolute_difference_as_percent_of_the_mean_size": 18.5, "mean_absolute_difference_in_changes_between_members_as_percent_of_their_mean_size": 37.0}}}, {"quantity": "the wurtzite phase's thickness coupling kt², in %", "methods_and_checks": ["DFT, for one domain at 0 K, from structures that the learned potential PET-MAD proposed. Each functional has its own relaxations. This quantity wasn't checked against measurements in GaN."], "members": [{"member": "Sc", "r²SCAN+rVV10": 2.0, "r²SCAN": 1.6, "PBEsol": 1.7, "LDA": 2.1}, {"member": "Y", "r²SCAN+rVV10": 3.1, "r²SCAN": 2.8, "PBEsol": 3.1, "LDA": 3.2}, {"member": "Gd", "r²SCAN+rVV10": 1.4, "r²SCAN": 1.2, "PBEsol": 1.5, "LDA": 1.5}, {"member": "La", "r²SCAN+rVV10": 0.8, "r²SCAN": 0.4, "PBEsol": 0.0, "LDA": 0.0}, {"member": "Lu", "r²SCAN+rVV10": 2.6, "r²SCAN": 2.2, "PBEsol": 2.3, "LDA": 2.5}, {"member": "In", "r²SCAN+rVV10": 0.9, "r²SCAN": 0.8, "PBEsol": 0.8, "LDA": 1.0}], "agreement": {"margin": 0.15, "all methods": {"on_each_member's_sign": {"agree": 5, "disagree": 0, "too_close_to_tell": 1}, "on_each_pair's_order": {"agree": 14, "disagree": 0, "too_close_to_tell": 1}}, "r²SCAN against r²SCAN+rVV10": {"on_each_member's_sign": {"agree": 6, "disagree": 0}, "on_each_pair's_order": {"agree": 14, "disagree": 0, "too_close_to_tell": 1}, "mean_difference": -0.3, "mean_absolute_difference_as_percent_of_the_mean_size": 16.7, "mean_absolute_difference_in_changes_between_members_as_percent_of_their_mean_size": 12.8}, "PBEsol against r²SCAN+rVV10": {"on_each_member's_sign": {"agree": 5, "disagree": 0, "too_close_to_tell": 1}, "on_each_pair's_order": {"agree": 14, "disagree": 0, "too_close_to_tell": 1}, "mean_difference": -0.233, "mean_absolute_difference_as_percent_of_the_mean_size": 14.8, "mean_absolute_difference_in_changes_between_members_as_percent_of_their_mean_size": 32.6}, "LDA against r²SCAN+rVV10": {"on_each_member's_sign": {"agree": 5, "disagree": 0, "too_close_to_tell": 1}, "on_each_pair's_order": {"agree": 14, "disagree": 0, "too_close_to_tell": 1}, "mean_difference": -0.0833, "mean_absolute_difference_as_percent_of_the_mean_size": 12.0, "mean_absolute_difference_in_changes_between_members_as_percent_of_their_mean_size": 29.7}}}, {"quantity": "the wurtzite phase's C33, in GPa", "methods_and_checks": ["DFT, for one domain at 0 K, from structures that the learned potential PET-MAD proposed. Each functional has its own relaxations. Against measurements, the stiffness of stress-free cells in r²SCAN+rVV10 had errors of −2 to +5% (5 values) in GaN."], "members": [{"member": "Sc", "r²SCAN+rVV10": 311.0, "r²SCAN": 310.0, "PBEsol": 296.0, "LDA": 313.0}, {"member": "Y", "r²SCAN+rVV10": 267.0, "r²SCAN": 263.0, "PBEsol": 252.0, "LDA": 270.0}, {"member": "Gd", "r²SCAN+rVV10": 272.0, "r²SCAN": 267.0, "PBEsol": 257.0, "LDA": 276.0}, {"member": "La", "r²SCAN+rVV10": 191.0, "r²SCAN": 201.0, "PBEsol": 216.0, "LDA": 237.0}, {"member": "Lu", "r²SCAN+rVV10": 285.0, "r²SCAN": 283.0, "PBEsol": 271.0, "LDA": 288.0}, {"member": "In", "r²SCAN+rVV10": 390.0, "r²SCAN": 384.0, "PBEsol": 371.0, "LDA": 398.0}], "agreement": {"margin": 1.5, "all methods": {"on_each_member's_sign": {"agree": 6, "disagree": 0}, "on_each_pair's_order": {"agree": 15, "disagree": 0}}, "r²SCAN against r²SCAN+rVV10": {"on_each_member's_sign": {"agree": 6, "disagree": 0}, "on_each_pair's_order": {"agree": 15, "disagree": 0}, "mean_difference": -1.33, "mean_absolute_difference_as_percent_of_the_mean_size": 1.6, "mean_absolute_difference_in_changes_between_members_as_percent_of_their_mean_size": 8.2}, "PBEsol against r²SCAN+rVV10": {"on_each_member's_sign": {"agree": 6, "disagree": 0}, "on_each_pair's_order": {"agree": 15, "disagree": 0}, "mean_difference": -8.83, "mean_absolute_difference_as_percent_of_the_mean_size": 6.0, "mean_absolute_difference_in_changes_between_members_as_percent_of_their_mean_size": 19.6}, "LDA against r²SCAN+rVV10": {"on_each_member's_sign": {"agree": 6, "disagree": 0}, "on_each_pair's_order": {"agree": 15, "disagree": 0}, "mean_difference": 11.0, "mean_absolute_difference_as_percent_of_the_mean_size": 3.8, "mean_absolute_difference_in_changes_between_members_as_percent_of_their_mean_size": 20.7}}}]}